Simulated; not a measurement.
{"formula": "EuMgH4", "space_group": "Cmc2_1", "property": "vacancy", "of": {"defect": "Eu vacancy", "charge": 0}, "method": {"name": "r²SCAN supercell, relaxed in a fixed cell", "program": "dft", "known_error": "In 25 pure metals the vacancy's energy was 0.3 eV from the measured one on average and up to 1.1 eV off, and five vacancies other than O's in compounds with a gap were 0.2 to 1.1 eV too low; no alloy or metallic compound was checked, and of magnetic compounds only two oxides, whose O vacancies were 0.3 and 0.9 eV too high."}, "notes": ["It is in a ferromagnetic supercell of 72 atoms that repeats every 10.4 Å.", "Without a U, a semilocal functional misjudges the 4f shell of Eu. So a vacancy that changes the number of 4f electrons may be 1 eV or more off, and in an oxide one that adds to them is probably too cheap.", "In the compound the chemical potential of Eu is at most its element's, and wherever it is lower, the vacancy costs less by as much.", "This functional tends to spread holes that may really be localised, with a distortion and a deep level, and no starting structure was made to localise a single one.", "Only the neutral defect was calculated, though in a crystal with a gap a charged one may cost less.", "The remaining notes are on the crystal's structure and ground state.", "r²SCAN can make the volume of a compound of divalent Eu 5% too small.", "r²SCAN puts europium's filled 4f states too high, so the real gap may be much wider than r²SCAN's.", "r²SCAN can choose the wrong magnetic order, or give one to a crystal that really has none."], "caution": "The crystal's structure or ground state is in some doubt; see the notes after the results.", "values": {"formation_energy_with_its_atom_put_in_its_element_eV": 2.73, "the_same_with_no_atom_moved_eV": 3.93, "element_as": "distorted bcc Eu (space group Cmme, antiferromagnetic in r²SCAN)", "change_of_net_moment_muB": -9.0}, "structure": {"cell": {"a": 3.863, "b": 13.105, "c": 5.542}, "sites": [["Eu", "4a", 0, 0.1516, 0], ["Mg", "4a", 0, 0.4163, 0.0505], ["H", "4a", 0, 0.068, 0.5965], ["H", "4a", 0, 0.2971, 0.2522], ["H", "4a", 0, 0.3322, 0.7725], ["H", "4a", 0, 0.4555, 0.4028]], "relaxed_in": "r²SCAN", "starting_structure": "a calculated one from the Materials Project"}, "ground_state": {"method": "r²SCAN", "program": "dft", "energy_above_hull_meV_per_atom": 0, "magnetic_order": "ferromagnetic"}, "notes_on_the_results": {"notes": ["Relaxing moves the nearest atoms: 9 H by 0.04 to 0.36 Å outwards. The distances that shorten by 0.4 Å or more, to under 3.6 Å, are 1 H–H from 3.29 to 2.78 Å and 2 H–H from 3.77 to 3.37 Å.", "The crystal's gap in r²SCAN is 0.25 eV, and the vacancy leaves 2.0 holes in the valence band or near it. Electrons or holes crowd the band of so small a cell, and an estimate of that, 0.03 eV, has been taken off the energy.", "A learned potential (PET-OMat) gave DFT its first guess, and found no other low minimum by pushing the atoms around this vacancy. From the undistorted crystal, DFT reached the same energy. Four further starting structures for DFT had a new bond between two of the vacancy's anions. Those gave no clearly lower form.", "The remaining notes are on the crystal's structure and ground state.", "Learned potentials relaxed some other structures of this formula and put them higher, and DFT didn't calculate them, so one may still be lower."]}, "run_times": {"this_property": ["The learned potential PET-OMat, relaxations of a supercell with a vacancy (71 atoms, 1 defect position): 1.9 min on 16 vCPUs (AMD EPYC).", "r²SCAN relaxation in a fixed cell, 7 runs (16 k-points, spin-polarised): from 26 s (72 atoms, 4 steps) to 5.4 min (71 atoms, 12 steps) on 16 vCPUs, summing to 20 min.", "r²SCAN single point, 9 runs (spin-polarised): from 18 s to 75 s (both of those: 71 atoms, 16 k-points) on 16 vCPUs, summing to 6.2 min.", "r²SCAN single point (12 atoms, 96 k-points, spin-polarised): 14 s on 4 vCPUs (Intel Xeon).", "Together these used 7.5 vCPU-hours.", "Its runs, timed or not, include those on the perfect crystal, but not any shared ones behind its element's energy."]}}